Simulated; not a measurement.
{"formula": "Ca(PF6)2", "space_group": "P-4m2", "property": "orbital make-up of the electronic states", "method": {"name": "r²SCAN+rVV10, with Löwdin's projections of the states", "program": "our DFT code", "known_error": "In our tests on 61 crystals, our DFT code and VASP agreed within 0.05 eV on a centre and 1 point on a share nine times in ten, but another choice of orbitals often changes a share by 10 to 60% of itself, and typically moves a centre by 0.1 eV, or by 0.3 for an early metal's d and 0.7 for a metal's p."}, "notes": ["Our DFT code projects the states on free atoms' orbitals, made orthogonal by Löwdin's method, and our own script averages over energy, so counts and shares are approximate.", "A shell's centre is the mean energy of the middle 80% of its filled states, over all its element's atoms, and its marks are the means around their 10% and 90% points. Its count includes its share of the bonds, so a formally empty shell has one too.", "What a shell has below the lowest energy that is counted, as in the 2s bands of N, O and F, is left out, so its count can be short.", "Energies are from the valence-band top, and states are counted down to −12 eV. A shell may have gaps between its marks, so its centre is a mean and needn't be a level. Weight in a distant band can pull a mark far out, and the centre too.", "The shares of the highest filled and the lowest empty state are means over any states that are degenerate with them. Those within 0.3 eV can differ, since a flatter band nearby can outweigh that state.", "The empty d shell of Ca is projected on for the shares, and not for the counts.", "The d shell of Ca is wide enough to take in part of the neighbours' states, so its weight in the filled states can be too high.", "The remaining notes are on the crystal's structure and ground state.", "The gap of a halide in r²SCAN+rVV10 is typically 25 to 35% too narrow, by our tests."], "caution": "Some of these results are doubtful; see the notes after them.", "structure": {"cell": {"a": 5.118, "c": 7.269}, "sites": [["Ca", "1a", 0, 0, 0], ["P", "2g", 0, 0.5, 0.2537], ["F", "2g", 0, 0.5, 0.0209], ["F", "2g", 0, 0.5, 0.4673], ["F", "8l", 0.2203, 0.2743, 0.2398]], "relaxed_in": "r²SCAN+rVV10", "starting_structure": "a calculated one, made by putting other elements into a structure from the Materials Project or the Crystallography Open Database and relaxing it with the learned potential PET-OMat"}, "values": {"filled_shells": {"P 3p": {"electrons_per_atom": 0.8, "centre_eV": -5.32, "lower_mark_eV": -5.6, "upper_mark_eV": -4.8}, "F 2p": {"electrons_per_atom": 5.5, "centre_eV": -2.3, "lower_mark_eV": -5.5, "upper_mark_eV": -0.3}}, "shares_within_0.3_eV_of_the_valence_band_top_percent": {"F 2p": 100}, "shares_within_0.3_eV_of_the_conduction_band_bottom_percent": {"F 2p": 15, "Ca 3d": 1, "P 3p": 1, "the rest": 84}, "shares_of_the_highest_filled_state_percent": {"F 2p": 100}, "shares_of_the_lowest_empty_state_percent": {"F 2p": 14, "the rest": 86}}, "ground_state": {"method": "r²SCAN+rVV10", "program": "our DFT code", "energy_above_hull_meV_per_atom": 21, "magnetic_order": "none"}, "notes_on_the_results": {"notes": ["The rest of the states lies in shells that aren't named, such as most elements' outer s, or in no orbital, as between the atoms. At the conduction-band bottom it is so large that the named shells are a poor description. Most metals' empty p shells aren't projected on, so their neighbours' counts and shares take in part of that weight."]}, "run_times": {"this_property": ["Our DFT code, r²SCAN+rVV10 single point with density of states, 2 runs (15 atoms, 100 k-points, 968-point k-mesh for the density of states): 27 to 38 s each on 16 vCPUs (Intel Xeon).", "Of these, the runs added for the analysis of the shells used 10 vCPU-minutes.", "Of these, the runs added for the analysis of the band edges used 7.2 vCPU-minutes."]}}